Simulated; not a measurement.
{"formula": "CrGa2Al8", "space_group": "C2/m", "property": "relaxed structure and formation energy", "method": {"name": "r²SCAN", "program": "dft", "known_error": "On magnetic metals in our tests, it missed measured formation enthalpies by 0.08 eV per atom and volumes by 2% on average. Its competing phases and elements may have used any of our builds. Put on one zero, their energies agreed within 0.13 meV per atom in nine of ten, but about one magnetic run in fifty ended in another state."}, "notes": ["A learned potential took the relaxation's first steps, and DFT finished it. No distortion of lower symmetry was looked for, except any that an order of spins or orbitals brings, so the crystal may be unstable against one.", "The hull is built from a list of measured and predicted phases of these elements, in the same method. Most of those were relaxed by a learned potential and then loosely by DFT, which in a few left the potential's cell as it was.", "In our tests the cohesive energies of 22 transition metals missed by 0.4 eV per atom on average, and a compound carries its elements' errors in proportion.", "The states at the Fermi level are averaged over about 0.1 eV.", "A label such as Al1 counts that element's sites, in the structure's order.", "Our list of phases has no other structure of this formula, so none was compared.", "r²SCAN puts the magnetic metals Cr, Fe and Co too low in energy beside many of their compounds, so one that has been made can seem unstable, most of all where that element is among its competing phases. In our tests, the formation energies of CoSb, Co₂P, Zr₂Co, HfCo₂, FeGe, FeSi and Cr₃Si lay about 0.1 to 0.2 eV per atom above measured ones, but those of Pt's alloys with Cr or Fe (CrPt₃, FePt, FePt₃ and Fe₃Pt) lay about as far below.", "r²SCAN can give a metal moments that are too large, or that the real one lacks, and can choose the wrong order."], "structure": {"cell": {"a": 14.168, "b": 3.958, "c": 6.337, "beta": 103.39}, "sites": [["Cr", "2a", 0, 0, 0], ["Ga", "4i", 0.2816, 0, 0.3793], ["Al", "4i", 0.0897, 0, 0.432], ["Al", "4i", 0.1783, 0, 0.9001], ["Al", "4i", 0.3662, 0, 0.8357], ["Al", "4i", 0.4583, 0, 0.2742]], "relaxed_in": "r²SCAN", "before_relaxation": {"source": "a calculated one from the Alexandria database", "space_group": "C2/m", "cell": {"a": 14.027, "b": 4.019, "c": 6.414, "beta": 103.03}, "sites": [["Cr", "2a", 0, 0, 0], ["Ga", "4i", 0.2841, 0, 0.3852], ["Al", "4i", 0.0893, 0, 0.4202], ["Al", "4i", 0.1759, 0, 0.8931], ["Al", "4i", 0.367, 0, 0.8452], ["Al", "4i", 0.4598, 0, 0.2722]]}}, "values": {"formation_energy_eV_per_atom": -0.013, "energy_above_hull_meV_per_atom": 60, "cohesive_energy_eV_per_atom": 3.46, "band_gap_eV": 0.0, "states_at_fermi_level_per_eV_per_atom": 0.34, "unenhanced_sommerfeld_coefficient_mJ_per_K2_per_mol_of_atoms": 0.8, "density_g_per_cm3": 3.91, "volume_Å3_per_atom": 15.71, "magnetic_order": "antiferromagnetic", "kind_of_order_is_decided_in_this_method": true, "net_moment_μB_per_formula_unit": 0.0, "dimensions_of_bonding": 3, "is_polar": false, "nearest_neighbours_Å": {"Al–Al": 2.73, "Cr–Al": 2.74, "Ga–Al": 2.74}, "neighbours": {"Cr": "12 Al (4 at 2.74, 4 at 2.77 and 4 at 2.79 Å) [cuboctahedron]", "Ga": "10 Al at 2.74 to 3.05 Å and 2 Ga at 2.77 Å [cuboctahedron]", "Al1": "1 Cr at 2.74 Å, 8 Al at 2.74 to 2.94 Å and 3 Ga (2 at 2.77 and 1 at 2.81 Å) [cuboctahedron]", "Al2": "1 Cr at 2.74 Å, 8 Al at 2.76 to 2.94 Å and 3 Ga (2 at 2.80 and 1 at 3.05 Å) [cuboctahedron]", "Al3": "7 Al at 2.73 to 2.79 Å, 2 Cr at 2.77 Å and 3 Ga (1 at 2.86 and 2 at 2.97 Å) [cuboctahedron]", "Al4": "9 Al at 2.73 to 2.90 Å, 1 Ga at 2.74 Å and 2 Cr at 2.79 Å [cuboctahedron]"}, "shortest_distances_of_other_pairs_Å": {"Cr–Cr": 3.96}, "lowest_mixture_of_other_formulas": [{"formula": "Al", "share_of_atoms": 0.455}, {"formula": "CrAl3", "space_group": "I4/mmm", "share_of_atoms": 0.364, "formation_energy_eV_per_atom": -0.201, "structure_is_from": "the Materials Project"}, {"formula": "Ga", "share_of_atoms": 0.182}], "energy_above_that_mixture_meV_per_atom": 60}, "notes_on_the_results": {"notes": ["The formation energy is relative to antiferromagnetic bcc Cr, α-Ga and fcc Al."]}, "run_times": {"relaxation_and_ground_state": ["The learned potential PET-OMat, first guess at the structure, which DFT may not use (11 atoms): 13 s on 4 vCPUs (AMD EPYC).", "r²SCAN single point, 2 runs (11 atoms): 12 s (72 k-points, spin-polarised) and 14 s (280 k-points, light settings) on 4 vCPUs (AMD EPYC).", "r²SCAN single point, 11 runs (spin-polarised): from 7 s (11 atoms, 320 k-points, light settings) to 21 s (22 atoms, 280 k-points) on 16 vCPUs (AMD EPYC), summing to 2.1 min.", "r²SCAN relaxation, 5 runs (spin-polarised): from 14 s (11 atoms, 225 k-points, 6 steps) to 39 s (22 atoms, 120 k-points, 7 steps) on 16 vCPUs (AMD EPYC), summing to 2.2 min.", "r²SCAN single point with band energies (22 atoms, 280 k-points, bands at 218 k-points, spin-polarised): 48 s on 16 vCPUs (AMD EPYC).", "Together these used 85 vCPU-minutes."]}}